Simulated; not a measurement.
{"formula": "Ge4TeSe3", "space_group": "R3m", "property": "shifts of the vibrations at Γ with pressure", "method": {"name": "harmonic modes at Γ, from force constants by displacements in r²SCAN+rVV10, in cells with 1% less and more volume, with the shape and atoms relaxed", "program": "The DFT code, with our own scripts for the modes and their slopes", "known_error": "In our tests on 14 insulators without moments, half of 62 measured slopes, all under 10 cm⁻¹ per GPa, were met within 0.4, and nine in ten within 1.1."}, "notes": ["A Grüneisen parameter is −d ln ν/d ln V, and a slope is that times the frequency over the bulk modulus, both at zero pressure and 0 K.", "In our tests, two codes' Grüneisen parameters differed by up to 0.15 for lines above 170 cm⁻¹, and mostly by up to 0.4 for those from 90 to 150, and none under 90 was compared. For a line near 90 cm⁻¹ that pressure softens fast, they were −5.9 and −4.4.", "Polar modes are taken at their transverse frequencies.", "The values leave out spin–orbit coupling.", "The remaining notes are on the crystal's structure and ground state.", "The ground state's two gaps alone don't show whether spin–orbit coupling has inverted the bands.", "With spin–orbit coupling a gap in r²SCAN+rVV10 is usually too narrow, unless the bands are inverted, so it needn't be nearer the real one than the gap without."], "caution": "The crystal's structure or ground state is in some doubt; see the notes after the results.", "values": {"highest_mode_slope_cm-1_per_GPa": -8.3, "highest_mode_gruneisen_parameter": -1.43, "least_gruneisen_parameter_of_modes_from_50_cm-1": -1.7, "modes": [{"frequency_cm-1": 61, "symmetry": "E", "allowed_in": "Raman and infrared", "gruneisen_parameter": 0.8, "slope_cm-1_per_GPa": 1.5, "kinetic_energy_and_motion": "Ge 40%, Se 32%, Te 28%"}, {"frequency_cm-1": 63, "symmetry": "A1", "allowed_in": "Raman and infrared", "gruneisen_parameter": 1.8, "slope_cm-1_per_GPa": 3.5, "kinetic_energy_and_motion": "Te 51%, Ge 29%, Se 20%"}, {"frequency_cm-1": 65, "symmetry": "A2", "allowed_in": "neither Raman nor infrared", "gruneisen_parameter": 0.2, "slope_cm-1_per_GPa": 0.5, "kinetic_energy_and_motion": "Ge 64%, Se 36%"}, {"frequency_cm-1": 66, "symmetry": "E", "allowed_in": "Raman and infrared", "gruneisen_parameter": 1.0, "slope_cm-1_per_GPa": 2.0, "kinetic_energy_and_motion": "Ge 49%, Se 48%"}, {"frequency_cm-1": 92, "symmetry": "E", "allowed_in": "Raman and infrared", "gruneisen_parameter": 0.2, "slope_cm-1_per_GPa": 0.7, "kinetic_energy_and_motion": "Se 60%, Ge 30%"}, {"frequency_cm-1": 97, "symmetry": "A1", "allowed_in": "Raman and infrared", "gruneisen_parameter": 0.7, "slope_cm-1_per_GPa": 2.2, "kinetic_energy_and_motion": "Se 51%, Ge 40%"}, {"frequency_cm-1": 99, "symmetry": "E", "allowed_in": "Raman and infrared", "gruneisen_parameter": -1.6, "slope_cm-1_per_GPa": -4.9, "kinetic_energy_and_motion": "Ge 60%, Se 33%; stretches Ge–Se"}, {"frequency_cm-1": 116, "symmetry": "E", "allowed_in": "Raman and infrared", "gruneisen_parameter": 1.1, "slope_cm-1_per_GPa": 4.1, "kinetic_energy_and_motion": "Ge 66%, Te 28%"}, {"frequency_cm-1": 123, "symmetry": "A2", "allowed_in": "neither Raman nor infrared", "gruneisen_parameter": -1.6, "slope_cm-1_per_GPa": -6.4, "kinetic_energy_and_motion": "Se 64%, Ge 36%; stretches Ge–Se"}, {"frequency_cm-1": 130, "symmetry": "A1", "allowed_in": "Raman and infrared", "gruneisen_parameter": 0.2, "slope_cm-1_per_GPa": 1.0, "kinetic_energy_and_motion": "Ge 79%"}, {"frequency_cm-1": 138, "symmetry": "E", "allowed_in": "Raman and infrared", "gruneisen_parameter": -1.7, "slope_cm-1_per_GPa": -7.6, "kinetic_energy_and_motion": "Ge 60%, Se 38%; stretches Ge–Se"}, {"frequency_cm-1": 153, "symmetry": "A1", "allowed_in": "Raman and infrared", "gruneisen_parameter": -0.8, "slope_cm-1_per_GPa": -3.8, "kinetic_energy_and_motion": "Ge 56%, Se 36%; stretches Ge–Se"}, {"frequency_cm-1": 167, "symmetry": "E", "allowed_in": "Raman and infrared", "gruneisen_parameter": -1.5, "slope_cm-1_per_GPa": -7.8, "kinetic_energy_and_motion": "Ge 50%, Se 47%; stretches Ge–Se"}, {"frequency_cm-1": 183, "symmetry": "A1", "allowed_in": "Raman and infrared", "gruneisen_parameter": -1.43, "slope_cm-1_per_GPa": -8.3, "kinetic_energy_and_motion": "Ge 53%, Se 46%; stretches Ge–Se"}], "bulk_modulus_GPa": 32, "percent_change_of_axes_for_1_percent_of_volume": {"a": 0.06, "c": 0.87}}, "measured": ["Measured on Ge4TeSe3 (alloy, P63mc): bulk modulus 20 GPa (synchrotron powder XRD in a diamond anvil cell)."], "structure": {"cell": {"a": 7.955, "c": 10.702}, "sites": [["Ge", "3a", 0, 0, 0], ["Ge", "9b", 0.1599, 0.8401, 0.3338], ["Te", "3a", 0, 0, 0.5296], ["Se", "9b", 0.1672, 0.8328, 0.8763]], "relaxed_in": "r²SCAN+rVV10", "starting_structure": "an ordered model of a disordered alloy, made by putting other elements into a structure from the Materials Project or the Crystallography Open Database and relaxing it with the learned potential PET-OMat"}, "ground_state": {"method": "r²SCAN+rVV10", "program": "dft", "energy_above_hull_meV_per_atom": 65, "magnetic_order": "none"}, "notes_on_the_results": {"notes": ["A separate calculation of its harmonic spectrum, by frozen waves, found no imaginary mode at its own wavevectors.", "The remaining notes are on the crystal's structure and ground state.", "In r²SCAN+rVV10, a gap as narrow as this crystal's is often half the real one, or less."]}, "run_times": {"this_property": ["r²SCAN+rVV10 relaxation in a fixed cell, 7 runs (8 atoms, 200 k-points): from 7 s (1 step) to 17 s (5 steps) on 16 vCPUs (AMD EPYC), summing to 72 s.", "r²SCAN+rVV10 finite-difference Γ-point phonons with their ground state, 3 runs (8 atoms, 200 k-points): 76 to 95 s each on 16 vCPUs (AMD EPYC), summing to 4.3 min.", "Together these used 88 vCPU-minutes."]}}